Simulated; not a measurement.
{"formula": "NbPd2Pt9", "space_group": "P4/mmm", "property": "Bader charges", "method": {"name": "r²SCAN, with Bader's analysis of the density", "program": "our DFT code", "known_error": "In our tests on over 100 crystals, our DFT code's and VASP's mean charges of an element differed by 0.01 e in the median, and by about 0.3 e at most, in perchlorates, where our DFT code's match a calculation with all the electrons."}, "notes": ["Sites are numbered by element in the order of the structure's list, and are given only where an element's atoms differ by 0.05 e or more.", "A Bader charge is not an oxidation state: in a salt it's usually smaller, and in an alloy it also counts how the atoms share the space.", "Our own script averages the atoms' charges, and gives any maximum of the density on a bond between two like atoms of a non-metal or metalloid to those atoms.", "Electrons between the atoms, as in an electride, count as an atom's unless the density has a maximum there.", "The values leave out spin–orbit coupling."], "values": {"mean_charges_e": {"Nb": 1.77, "Pd": 0.15, "Pt": -0.23}, "charges_of_unlike_sites_e": {"Pt1": -0.46, "Pt2": -0.07, "Pt3": -0.1, "Pt4": -0.32}, "mean_basin_volumes_Å3": {"Nb": 11.2, "Pd": 13.8, "Pt": 16.1}}, "structure": {"cell": {"a": 3.948, "c": 11.805}, "sites": [["Nb", "1a", 0, 0, 0], ["Pd", "2g", 0, 0, 0.3353], ["Pt", "1c", 0.5, 0.5, 0], ["Pt", "2e", 0, 0.5, 0.5], ["Pt", "2h", 0.5, 0.5, 0.3317], ["Pt", "4i", 0, 0.5, 0.1629]], "relaxed_in": "r²SCAN", "starting_structure": "a calculated one from the Alexandria database"}, "ground_state": {"method": "r²SCAN", "program": "our DFT code", "energy_above_hull_meV_per_atom": 32, "magnetic_order": "none"}, "run_times": {"this_property": ["Our DFT code, r²SCAN single point with Bader charges (12 atoms, 486 k-points): 52 s on 4 vCPUs (Intel Xeon)."]}}